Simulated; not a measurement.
{"formula": "SeOCl2", "space_group": "P2_1/c", "property": "orbital make-up of the electronic states", "method": {"name": "r²SCAN+rVV10, with Löwdin's projections of the states", "program": "our DFT code", "known_error": "In our tests on 61 crystals, our DFT code and VASP agreed within 0.05 eV on a centre and 1 point on a share nine times in ten, but another choice of orbitals often changes a share by 10 to 60% of itself, and typically moves a centre by 0.1 eV, or by 0.3 for an early metal's d and 0.7 for a metal's p."}, "notes": ["Our DFT code projects the states on free atoms' orbitals, made orthogonal by Löwdin's method, and our own script averages over energy, so counts and shares are approximate.", "A shell's centre is the mean energy of the middle 80% of its filled states, over all its element's atoms, and its marks are the means around their 10% and 90% points. Its count includes its share of the bonds, so a formally empty shell has one too.", "What a shell has below the lowest energy that is counted, as in the 2s bands of N, O and F, is left out, so its count can be short.", "Energies are from the valence-band top, and states are counted down to −12 eV. A shell may have gaps between its marks, so its centre is a mean and needn't be a level. Weight in a distant band can pull a mark far out, and the centre too.", "The shares of the highest filled and the lowest empty state are means over any states that are degenerate with them. Those within 0.3 eV can differ, since a flatter band nearby can outweigh that state.", "The rest of the states lies in shells that aren't named, such as most elements' outer s, or in no orbital, as between the atoms.", "These states are calculated without spin–orbit coupling, which would split Se 4p.", "The remaining notes are on the crystal's structure and ground state.", "In a crystal of molecules, the gap in r²SCAN+rVV10 was typically 35 to 45% narrower than by G₀W₀ in our tests."], "values": {"filled_shells": {"Se 4p": {"electrons_per_atom": 2.3, "centre_eV": -4.36, "lower_mark_eV": -5.4, "upper_mark_eV": -2.0}, "Cl 3p": {"electrons_per_atom": 5.2, "centre_eV": -1.4, "lower_mark_eV": -4.5, "upper_mark_eV": -0.3}, "O 2p": {"electrons_per_atom": 4.7, "centre_eV": -2.29, "lower_mark_eV": -5.1, "upper_mark_eV": -0.3}}, "shares_within_0.3_eV_of_the_valence_band_top_percent": {"Cl 3p": 63, "O 2p": 25, "Se 4p": 5, "the rest": 7}, "shares_within_0.3_eV_of_the_conduction_band_bottom_percent": {"Se 4p": 46, "Cl 3p": 35, "O 2p": 8, "the rest": 11}, "shares_of_the_highest_filled_state_percent": {"Cl 3p": 56, "O 2p": 28, "Se 4p": 6, "the rest": 10}, "shares_of_the_lowest_empty_state_percent": {"Se 4p": 53, "Cl 3p": 30, "O 2p": 8, "the rest": 9}}, "structure": {"cell": {"a": 8.843, "b": 5.78, "c": 7.398, "beta": 100.64}, "sites": [["Se", "4e", 0.1555, 0.0646, 0.2405], ["Cl", "4e", 0.2573, 0.7281, 0.9187], ["Cl", "4e", 0.3781, 0.2281, 0.2253], ["O", "4e", 0.0796, 0.2705, 0.8761]], "relaxed_in": "r²SCAN+rVV10", "starting_structure": "a calculated one from the Open Quantum Materials Database"}, "ground_state": {"method": "r²SCAN+rVV10", "program": "our DFT code", "energy_above_hull_meV_per_atom": 0, "magnetic_order": "none"}, "run_times": {"this_property": ["Our DFT code, r²SCAN+rVV10 single point with density of states (16 atoms, 60 k-points, 560-point k-mesh for the density of states): 34 s on 16 vCPUs (Intel Xeon)."]}}